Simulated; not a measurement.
{"title": "Diffusion of V through TiB₂, by Ti vacancies", "series": ["Guests in TiB₂, on the Ti site", "V in conducting borides, oxides and phosphides, on a metal's site"], "method": "Plane-wave PAW DFT in our DFT code, in a neutral periodic cell of the ideal crystal, of fixed size, at 0 K, with no zero-point energy or spin–orbit coupling. The learned potential PET-OMat-S 1.0 proposed starting structures, and gives none of the values. r²SCAN relaxed them with quicker settings: a 2×2×2 k-mesh, a smearing of 0.2 eV, coarser grids, larger cores for a host's late metals, and plane waves that fade out around 390 eV. r²SCAN's energies are single points at those structures, on a 6×6×5 mesh (interpolated from a coarser one) with that cutoff at 390 eV and a search for lower electronic and magnetic states, and are extrapolated from a smearing of 0.1 eV to none. PBEsol, RPBE and optB86b-vdW gave single points on the coarse mesh, with spin only where r²SCAN has moments and with those structures stretched to each one's own lattice, and take r²SCAN's correction for the mesh.", "search": "The potential found 6 forms and tried 33 paths between them. r²SCAN then made 7 relaxations, screened the saddles that could matter by single points, and made 4 climbing-image elastic bands, from bent starts. No saddle's vibrations were calculated. The search allows one vacancy, within 5.5 Å of the guest, and at most one host atom on a wrong site, so it leaves out clusters of vacancies. This is diffusion through the perfect lattice, while in a real film grain boundaries are often much faster.", "definitions": "The migration barrier is the highest saddle of the lowest path found on which the guest can travel without end, over the defect's lowest form. The pair has to travel as a whole, so the vacancy must also get round the guest, or leave it and come back. A binding energy is positive where the two attract. The activation energies are the highest saddle over the lone guest on its site, with and without the cost of making the vacancy, and hold at low temperature while few guests are paired. But where a vacancy costs less than the binding energy, most guests on these sites are paired in equilibrium, so the one with equilibrium vacancies counts from the pair, and equals the migration barrier. Clusters aren't allowed for. A guest that prefers another sort of site has to pay that difference too. A removed host atom goes to a reservoir at either of two limits. Each is where the host meets that pure element (hexagonal close-packed Ti; α-rhombohedral B) or, if that comes first, where the other element's vacancies cost nothing. Each method has its own limits, which are named as in r²SCAN. These are outer bounds, which ignore antisites, the host's other compounds and any that the guest would form. A relaxation volume is by how much the defect would swell the crystal at a fixed shape (which the bulk modulus also assumes), and directions are on the conventional cell's three axes.", "known_errors": "Against measurements, the main method's activation energies with equilibrium vacancies, taken at a pure element's chemical potential or midway between the two and not at these records' narrower limits, were 51% off on average (2.25 eV, and at worst 101% too high, for Mo in MoSi₂) for 10 cases in TiC, ZrC, NbC, NiAl, MoSi₂, TiSi₂, CoSi₂ and TiN, and 9 were too high. That misses our mark for the values. The other functionals erred alike. The cell's size and the search's limits explain a part. The rest, which wasn't tested, is probably that real samples are off stoichiometry, and diffuse by clusters of defects or along boundaries. So diffusion in a real film may be many decades faster. The barrier wasn't checked apart from the other terms. In tests, a final mesh 1.6 times as dense moved 9 barriers by 0.01 eV on average (0.4% of their size, and 0.03 eV at most), and 21 vacancies' formation energies by 0.03 eV on average (1.4% of their size, and 0.13 eV at most). Cells of twice the size moved 14 barriers by 0.09 eV on average (3.0% of their size, and 0.39 eV at most), and 12 vacancies' formation energies by 0.07 eV on average (2.3% of their size, and 0.29 eV at most). VASP in our DFT code's place moved 7 barriers by 0.01 eV on average (0.3% of their size, and 0.02 eV at most), and 4 vacancies' formation energies by 0.01 eV on average (0.3% of their size, and 0.02 eV at most). The search can miss a lower path or form. Of 53 routes that a test searched again, twice as hard and with other potentials, 4 ended with a saddle or a resting form over 0.1 eV lower, and 2 with one that much higher, by up to 23% of the barrier. Binding energies are less sure in proportion. The denser mesh moved 7 of them by 0.03 eV on average (9% of their size, and 0.06 eV at most), and the larger cells moved 10 by 0.04 eV (10%, and 0.14 eV at most).", "host": {"name": "TiB₂", "structure": "AlB₂ type", "space_group": "P6/mmm (191)", "r²SCAN lattice constants, Å": [3.025, 3.025, 3.222], "r²SCAN bulk modulus, GPa": 263, "supercell": "192 sites, at least 12.1 Å from their images", "formation energy, eV per atom": {"r²SCAN": -1.12, "PBEsol": -1.13, "RPBE": -1.04, "optB86b-vdW": -1.1}, "r²SCAN mean Bader charges, e": {"Ti": 1.54, "B": -0.77}, "r²SCAN chemical potentials, in eV from the pure elements'": {"Ti-rich": {"Ti": 0.0, "B": -1.68}, "B-rich": {"Ti": -3.36, "B": 0.0}}}, "values": {"migration barrier, eV": {"r²SCAN": 6.0, "PBEsol": 6.38, "RPBE": 5.87, "optB86b-vdW": 6.09}, "vacancy's formation energy, eV": {"against pure Ti": {"r²SCAN": 5.19, "PBEsol": 5.6, "RPBE": 4.92, "optB86b-vdW": 5.27}, "Ti-rich": {"r²SCAN": 5.19, "PBEsol": 5.6, "RPBE": 4.92, "optB86b-vdW": 5.27}, "B-rich": {"r²SCAN": 1.82, "PBEsol": 2.21, "RPBE": 1.81, "optB86b-vdW": 1.98}}, "activation energy with equilibrium vacancies, eV": {"Ti-rich": {"r²SCAN": 10.93, "PBEsol": 11.72, "RPBE": 10.55, "optB86b-vdW": 11.12}, "B-rich": {"r²SCAN": 7.57, "PBEsol": 8.33, "RPBE": 7.45, "optB86b-vdW": 7.83}}, "binding energy of the lowest pair, eV": {"r²SCAN": 0.25, "PBEsol": 0.26, "RPBE": 0.24, "optB86b-vdW": 0.25}, "activation energy at a fixed concentration of vacancies, eV": {"r²SCAN": 5.74, "PBEsol": 6.12, "RPBE": 5.64, "optB86b-vdW": 5.85}, "r²SCAN binding energy of a pair 5.24 Å apart, partly with the quicker settings, eV": 0.06, "the path's highest hop that moves the guest": {"in which": "the guest moves 3.01 Å", "its top over the lowest pair, eV": {"r²SCAN": 6.0, "PBEsol": 6.38, "RPBE": 5.87, "optB86b-vdW": 6.09}}, "directions": "That barrier is for travel within the (0 0 1) plane or any equivalent. A vacancy that goes further than 5.5 Å from the guest wasn't tried, and might open more directions at that barrier.", "migration barrier in all three dimensions (an upper bound), eV": {"r²SCAN": 8.82, "PBEsol": 8.89, "RPBE": 8.37, "optB86b-vdW": 8.68}, "agreement": "r²SCAN, PBEsol, RPBE and optB86b-vdW put the migration barrier from 5.87 to 6.38 eV, a spread of 8% of r²SCAN's value."}, "rates": {"about": "Each is log₁₀ of a rate in s⁻¹, as ν exp(−E/kT) with that functional's energy. ν is 7.9 THz, the frequency in a sine-shaped well of the limiting hop's r²SCAN height, length and mass. That leaves out the entropy and the number of equivalent hops, which can add two or more decades, and an error of 0.1 eV is 0.75 decades at 400 °C.", "one pair's passages over the highest saddle": {"100 °C": {"r²SCAN": -68.1, "PBEsol": -73.2, "RPBE": -66.4, "optB86b-vdW": -69.4}, "400 °C": {"r²SCAN": -32.0, "PBEsol": -34.8, "RPBE": -31.1, "optB86b-vdW": -32.7}, "800 °C": {"r²SCAN": -15.3, "PBEsol": -17.1, "RPBE": -14.7, "optB86b-vdW": -15.7}}}, "the lowest form, in r²SCAN": {"form": "The guest is on a site of Ti, 0.01 Å from its centre. Empty site: Ti (3.0 Å from the guest).", "guest's nearest atoms' distances, Å": {"B": [2.34, 2.34, 2.34, 2.34, 2.36, 2.36, 2.36, 2.36, 2.37, 2.37, 2.37, 2.37], "Ti": [3.01, 3.01, 3.02, 3.02, 3.03]}, "guest's Bader charge, e": 1.33, "guest's Bader volume, Å³": 8.7, "guest's moment, μB": 0.0, "relaxation volume, Å³": -4.4, "atoms around the guest (x y z from it, Å)": "B 1.51 -0.86 1.56; B 1.51 -0.86 -1.57; B 1.51 0.86 1.57; B 1.51 0.86 -1.57; B 0.00 -1.73 1.60; B 0.00 1.73 1.60; B 0.00 -1.73 -1.60; B 0.00 1.73 -1.60; B -1.51 -0.87 1.60; B -1.51 -0.87 -1.60; B -1.51 0.87 -1.60; B -1.51 0.87 1.60; Ti 1.51 -2.61 0.00; Ti 1.51 2.61 0.00; Ti -1.52 2.62 0.00; Ti -1.52 -2.61 0.00; Ti -3.03 0.00 0.00; Ti 0.00 0.00 3.21; Ti 0.00 0.00 -3.21"}, "the highest saddle, in r²SCAN": {"on a hop in which": "the guest moves 3.01 Å", "guest's nearest atoms' distances, Å": {"B": [2.05, 2.05, 2.05, 2.05], "Ti": [2.66, 2.66]}, "guest's Bader charge, e": 1.21, "guest's Bader volume, Å³": 10.4, "guest's moment, μB": 1.13, "relaxation volume, Å³": 3.3, "atoms around the guest (x y z from it, Å)": "B 0.00 -0.91 1.84; B 0.00 -0.91 -1.84; B 0.00 0.91 1.84; B 0.00 0.91 -1.84; Ti 0.00 -2.66 0.00; Ti 0.00 2.66 0.00; B 1.50 -1.71 1.60; B 1.50 -1.71 -1.60; B -1.50 -1.71 1.60; B -1.50 -1.71 -1.60; B -1.50 1.71 1.60; B -1.50 1.71 -1.60; B 1.50 1.71 1.60; B 1.50 1.71 -1.60"}, "path": {"about": "Energies here are r²SCAN's with the quicker settings, over form A, which is the lowest with the final ones. These hops can be repeated without end, and each round advances the guest by 1.51 Å along [1 1 0] on average.", "forms": {"A": {"energy, eV": 0.0, "form": "The guest is on a site of Ti, 0.01 Å from its centre. Empty site: Ti (3.0 Å from the guest)."}}, "hops": [{"from": "A", "to": "A", "in which": "an atom of Ti moves 2.99 Å", "top, eV": 5.94}, {"from": "A", "to": "A", "in which": "the guest moves 3.01 Å", "top, eV": 5.93}]}, "run_times": ["r²SCAN relaxation of the perfect supercell, in our DFT code (192 atoms): 76 s on 16 vCPUs (AMD EPYC).", "r²SCAN single points at the full cutoff, on the fine mesh with a search for lower electronic states, and on the coarse mesh, in our DFT code, 2 runs (191 to 192 atoms): 804 to 831 s each on 16 vCPUs (AMD EPYC, Intel Xeon).", "single points in PBEsol, RPBE, optB86b-vdW, in our DFT code, 2 runs (191 to 192 atoms): 163 to 170 s each on 8 vCPUs (AMD EPYC).", "relaxations of a reference crystal or molecule in each functional, in our DFT code, 8 runs (1 to 36 atoms): 5 to 49 s each on 8 vCPUs (AMD EPYC).", "a search for forms and paths with the learned potential PET-OMat-S 1.0, which only proposes structures (191 atoms): 765 s on 8 vCPUs (AMD EPYC).", "a stretch of the search for the lowest path, which is many r²SCAN relaxations and elastic bands, in our DFT code (191 atoms): 246 s on one H100.", "r²SCAN single points at the full cutoff, on the fine mesh with a search for lower electronic states, and on the coarse mesh, in our DFT code, 6 runs (191 to 192 atoms): 25 to 32 s each on one H100.", "single points in PBEsol, RPBE, optB86b-vdW, in our DFT code, 2 runs (191 to 192 atoms): 10 to 41 s each on one H100.", "a search for single sites' forms with the learned potential PET-OMat-S 1.0, which only proposes structures, 2 runs (191 to 192 atoms): 102 to 612 s each on 4 vCPUs (AMD EPYC).", "r²SCAN relaxations of one site, in our DFT code, 2 runs (191 to 192 atoms): 74 to 382 s each on 8 vCPUs (AMD EPYC, AMD EPYC 9755)."]}